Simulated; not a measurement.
{"formula": "CaAlO(BO3)", "space_group": "Ccc2", "property": "point defect", "of": {"defect": "interstitial H"}, "method": {"name": "r²SCAN supercell at one k-point, searched from several starting structures in PBEsol, corrected for its size, and set against HSE06's band edges", "program": "VASP 6.6.1, with our DFT code for the band edges and the permittivity, and pydefect 0.10.1 for the correction", "known_error": "Hydrogen's levels were 0.07 eV from measured ones on average in eight semiconductors, though in wide gaps it came out deep where a shallow state is also seen; formation energies were 0.5 eV off for Schottky and Frenkel pairs, nearly all in halides, and a like calculation of neutral oxygen vacancies was 0.8 eV off."}, "notes": ["Charges from +1 to −1 were calculated, in a supercell of 84 atoms whose images lie 10.1 Å apart. There, at one mean-value k-point, away from Γ, VASP relaxed eleven defect structures with PBEsol, and then, with r²SCAN, the best at each charge that the defect held. A relaxation stops, often at its first step in the second functional, once it is predicted to gain under 4 meV more in the first or 8 meV in the second, and that gain is counted. One that runs out of steps may have up to 50 meV left. The size correction (after Kumagai and Oba) uses a static permittivity of 5.4 to 8.5 by axis.", "Only its likeliest places were calculated, so a lower one may have been missed. Only the nearest neighbours are listed, so longer bonds may be left out. HSE06 often makes so wide a gap too narrow, by a few tenths of an eV or, in the widest, by over 2 eV, so levels may lie further from one edge or both than is given, and one just inside the true gap may be missed. The edges' error also passes into the formation energies of charged states, and of those with a shallow or localised carrier.", "The remaining notes are on the crystal's structure and ground state.", "The gap in r²SCAN is typically 20 to 30% too narrow, by our tests."], "values": {"host_band_gap_eV": 6.59, "stable_charges": [1, -1], "transition_levels": [{"charges": "+1/-1", "above_valence_band_eV": 4.38, "below_conduction_band_eV": 2.21}], "formation_energy_with_fermi_level_at_valence_band_top_eV": {"+1": -1.97, "0": 3.36, "-1": 6.79}, "formation_energy_with_fermi_level_in_mid_gap_eV": 1.32, "growth_for_these_energies": {"favours_the_defect": "most", "chemical_potentials_from_elements_at_0_K_eV": {"H": -0.71}, "in_equilibrium_with": ["H₂ gas at 1000 K and 1 bar"]}}, "structure": {"cell": {"a": 8.259, "b": 15.232, "c": 5.751}, "sites": [["Ca", "8d", 0.1426, 0.093, 0], ["Al", "8d", 0.0136, 0.294, 0.2713], ["B", "8d", 0.2368, 0.39, 0.5342], ["O", "8d", 0.0316, 0.2332, 0.018], ["O", "8d", 0.131, 0.0579, 0.5632], ["O", "8d", 0.1511, 0.3671, 0.7316], ["O", "8d", 0.1881, 0.3611, 0.3169]], "relaxed_in": "r²SCAN", "starting_structure": "a measured one from the Crystallography Open Database"}, "ground_state": {"method": "r²SCAN", "program": "our DFT code", "energy_above_hull_meV_per_atom": 10, "magnetic_order": "none"}, "notes_on_the_results": {"notes": ["Aligned by the mean electrostatic potential, HSE06's valence-band top lies 0.84 eV below r²SCAN's, and its conduction-band bottom 0.30 eV above r²SCAN's, whose gap is 5.45 eV with the supercell's settings. Unless it is said below, a deep level stays put while those edges move, so its depth changes by that edge's shift.", "The level (+1/−1) takes more than one electron at once (negative U), and there the charge 0 lies 0.95 eV higher.", "At a charge of +1, it has 1 O at 1.06 Å. At a charge of −1, it has 1 B at 1.27 Å.", "H₂ is taken as no richer than at 1000 K and 1 bar, and all else is at 0 K. Steam and hydrogen's other gaseous compounds are counted only as solids at 0 K, so in a crystal that hydrogen reduces easily the true formation energy is higher. With the Fermi level less than 1.97 eV above the valence-band top its energy is below zero, so it would form until it had pushed the Fermi level back."]}, "run_times": {"this_property": ["Our DFT code, r²SCAN single point (28 atoms, 24 k-points): 9 s on 4 vCPUs (AMD EPYC).", "Our DFT code, HSE06 single point (28 atoms, 24 k-points): 47 s on 16 vCPUs (AMD EPYC).", "Our DFT code, r²SCAN single point with band energies (28 atoms, 48 k-points, bands at 4 k-points): 24 s on 4 vCPUs (AMD EPYC).", "Our DFT code, r²SCAN DFPT Γ-point phonons, permittivity and Born charges with their ground state (28 atoms, 24 k-points, further k-points of its own for the field's response): 74 s on 16 vCPUs (AMD EPYC).", "pydefect, finite-size charge corrections, 11 runs: 2 s each on 4 vCPUs (AMD EPYC), summing to 22 s.", "Its runs, timed or not, include those on the perfect crystal, and any on an element, but not those behind its hull of competing phases."]}}